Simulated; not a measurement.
{"formula": "BaZnCl4", "space_group": "Pbcn", "property": "infrared spectrum", "method": {"name": "r²SCAN+rVV10, from the harmonic vibrations at Γ and the Born charges, with the response to a field in r²SCAN", "program": "dft", "known_error": "In our tests of r²SCAN on 200 measured infrared and Raman lines of 41 crystals, half of the frequencies were within 1.6% and nine in ten within 7%, soft ones worst, but no intensity was compared with a measurement."}, "notes": ["By symmetry, the optical modes are 8Ag + 10B1g + 8B2g + 10B3g, seen in Raman spectra alone; 9B1u + 7B2u + 9B3u, seen in infrared spectra alone; and 8Au, seen in neither.", "Only a few kinds of bond are examined in naming a mode's motion, so it may also stretch others.", "The lines are at their harmonic, transverse frequencies. Stability away from Γ wasn't calculated. Intensities are areas, averaged over directions and for a mole of the formula as it's written. A relative one has the largest as 100, and is null where symmetry forbids the line. Brackets give the direction of the field that is absorbed. Only the main shares of the kinetic energy are given.", "The remaining notes are on the crystal's structure and ground state.", "The gap of a halide in r²SCAN+rVV10 is typically 25 to 35% too narrow, by our tests."], "structure": {"cell": {"a": 6.487, "b": 15.28, "c": 6.755}, "sites": [["Ba", "4c", 0, 0.1291, 0.25], ["Zn", "4c", 0, 0.3897, 0.25], ["Cl", "8d", 0.1425, 0.299, 0.0189], ["Cl", "8d", 0.2458, 0.037, 0.9071]], "relaxed_in": "r²SCAN+rVV10", "starting_structure": "a measured one from the Crystallography Open Database"}, "values": {"infrared_active_lines": 25, "strongest_line_cm-1": 177, "its_intensity_km_per_mol": 140, "total_intensity_km_per_mol": 839, "highest_polar_longitudinal_frequency_cm-1": 319, "lines": [{"frequency_cm-1": 26, "symmetry": "B3u (∥ a)", "relative_intensity": 1, "raman_active": false, "kinetic_energy": "Cl 57%, Ba 39%"}, {"frequency_cm-1": 32, "symmetry": "B1u (∥ c)", "relative_intensity": 4, "raman_active": false, "kinetic_energy": "Cl 56%, Ba 30%"}, {"frequency_cm-1": 34, "symmetry": "B3u (∥ a)", "relative_intensity": 0, "raman_active": false, "kinetic_energy": "Cl 70%, Zn 22%", "motion": "shifts ZnCl₄ groups"}, {"frequency_cm-1": 37, "symmetry": "B3g", "relative_intensity": null, "raman_active": true, "kinetic_energy": "Ba 53%, Cl 40%"}, {"frequency_cm-1": 38, "symmetry": "B1g", "relative_intensity": null, "raman_active": true, "kinetic_energy": "Ba 37%, Cl 35%, Zn 27%"}, {"frequency_cm-1": 47, "symmetry": "B3g", "relative_intensity": null, "raman_active": true, "kinetic_energy": "Cl 66%, Ba 28%"}, {"frequency_cm-1": 50, "symmetry": "B1g", "relative_intensity": null, "raman_active": true, "kinetic_energy": "Ba 52%, Cl 34%"}, {"frequency_cm-1": 50, "symmetry": "Ag", "relative_intensity": null, "raman_active": true, "kinetic_energy": "Cl 83%", "motion": "turns ZnCl₄ groups"}, {"frequency_cm-1": 55, "symmetry": "Au", "relative_intensity": null, "raman_active": false, "kinetic_energy": "Cl 91%", "motion": "turns ZnCl₄ groups"}, {"frequency_cm-1": 56, "symmetry": "B1u (∥ c)", "relative_intensity": 12, "raman_active": false, "kinetic_energy": "Cl 44%, Ba 42%"}, {"frequency_cm-1": 57, "symmetry": "Ag", "relative_intensity": null, "raman_active": true, "kinetic_energy": "Zn 41%, Cl 41%, Ba 18%"}, {"frequency_cm-1": 58, "symmetry": "B3g", "relative_intensity": null, "raman_active": true, "kinetic_energy": "Ba 41%, Zn 37%, Cl 21%"}, {"frequency_cm-1": 66, "symmetry": "B3u (∥ a)", "relative_intensity": 34, "raman_active": false, "kinetic_energy": "Cl 69%, Ba 20%"}, {"frequency_cm-1": 71, "symmetry": "B2g", "relative_intensity": null, "raman_active": true, "kinetic_energy": "Cl 60%, Zn 38%", "motion": "shifts ZnCl₄ groups"}, {"frequency_cm-1": 74, "symmetry": "Au", "relative_intensity": null, "raman_active": false, "kinetic_energy": "Zn 58%, Cl 36%", "motion": "shifts ZnCl₄ groups"}, {"frequency_cm-1": 74, "symmetry": "B1g", "relative_intensity": null, "raman_active": true, "kinetic_energy": "Ba 61%, Cl 33%"}, {"frequency_cm-1": 77, "symmetry": "B3g", "relative_intensity": null, "raman_active": true, "kinetic_energy": "Cl 60%, Ba 22%, Zn 18%"}, {"frequency_cm-1": 78, "symmetry": "B1u (∥ c)", "relative_intensity": 3, "raman_active": false, "kinetic_energy": "Cl 62%, Ba 21%, Zn 17%"}, {"frequency_cm-1": 83, "symmetry": "Au", "relative_intensity": null, "raman_active": false, "kinetic_energy": "Ba 57%, Cl 43%"}, {"frequency_cm-1": 85, "symmetry": "B2g", "relative_intensity": null, "raman_active": true, "kinetic_energy": "Ba 76%, Cl 22%"}, {"frequency_cm-1": 88, "symmetry": "B2u (∥ b)", "relative_intensity": 12, "raman_active": false, "kinetic_energy": "Cl 78%, Ba 18%", "motion": "turns ZnCl₄ groups"}, {"frequency_cm-1": 96, "symmetry": "B1g", "relative_intensity": null, "raman_active": true, "kinetic_energy": "Cl 60%, Zn 27%", "motion": "shifts ZnCl₄ groups"}, {"frequency_cm-1": 99, "symmetry": "B2u (∥ b)", "relative_intensity": 0, "raman_active": false, "kinetic_energy": "Cl 44%, Zn 37%, Ba 18%", "motion": "bends ZnCl₄ groups"}, {"frequency_cm-1": 101, "symmetry": "B2g", "relative_intensity": null, "raman_active": true, "kinetic_energy": "Cl 76%, Zn 20%", "motion": "turns ZnCl₄ groups"}, {"frequency_cm-1": 101, "symmetry": "B1u (∥ c)", "relative_intensity": 0, "raman_active": false, "kinetic_energy": "Cl 65%, Zn 23%"}, {"frequency_cm-1": 105, "symmetry": "B3g", "relative_intensity": null, "raman_active": true, "kinetic_energy": "Cl 60%, Zn 32%", "motion": "bends ZnCl₄ groups"}, {"frequency_cm-1": 105, "symmetry": "B3u (∥ a)", "relative_intensity": 5, "raman_active": false, "kinetic_energy": "Ba 47%, Zn 32%, Cl 21%"}, {"frequency_cm-1": 106, "symmetry": "Ag", "relative_intensity": null, "raman_active": true, "kinetic_energy": "Cl 78%, Ba 22%", "motion": "bends ZnCl₄ groups"}, {"frequency_cm-1": 106, "symmetry": "Au", "relative_intensity": null, "raman_active": false, "kinetic_energy": "Cl 85%", "motion": "bends ZnCl₄ groups"}, {"frequency_cm-1": 107, "symmetry": "B1g", "relative_intensity": null, "raman_active": true, "kinetic_energy": "Cl 68%, Zn 21%", "motion": "bends ZnCl₄ groups"}, {"frequency_cm-1": 113, "symmetry": "B2u (∥ b)", "relative_intensity": 25, "raman_active": false, "kinetic_energy": "Cl 86%", "motion": "bends ZnCl₄ groups"}, {"frequency_cm-1": 119, "symmetry": "B3u (∥ a)", "relative_intensity": 0, "raman_active": false, "kinetic_energy": "Cl 36%, Zn 35%, Ba 30%"}, {"frequency_cm-1": 120, "symmetry": "B1u (∥ c)", "relative_intensity": 0, "raman_active": false, "kinetic_energy": "Ba 39%, Zn 32%, Cl 30%"}, {"frequency_cm-1": 124, "symmetry": "B2g", "relative_intensity": null, "raman_active": true, "kinetic_energy": "Cl 95%", "motion": "bends ZnCl₄ groups"}, {"frequency_cm-1": 127, "symmetry": "B1g", "relative_intensity": null, "raman_active": true, "kinetic_energy": "Cl 55%, Zn 37%"}, {"frequency_cm-1": 127, "symmetry": "Ag", "relative_intensity": null, "raman_active": true, "kinetic_energy": "Cl 47%, Ba 41%"}, {"frequency_cm-1": 134, "symmetry": "B3g", "relative_intensity": null, "raman_active": true, "kinetic_energy": "Cl 33%, Ba 33%, Zn 33%"}, {"frequency_cm-1": 144, "symmetry": "B3u (∥ a)", "relative_intensity": 24, "raman_active": false, "kinetic_energy": "Cl 85%"}, {"frequency_cm-1": 144, "symmetry": "Ag", "relative_intensity": null, "raman_active": true, "kinetic_energy": "Cl 95%", "motion": "bends ZnCl₄ groups"}, {"frequency_cm-1": 146, "symmetry": "B2g", "relative_intensity": null, "raman_active": true, "kinetic_energy": "Cl 97%", "motion": "bends ZnCl₄ groups"}, {"frequency_cm-1": 147, "symmetry": "B1u (∥ c)", "relative_intensity": 32, "raman_active": false, "kinetic_energy": "Cl 83%", "motion": "bends ZnCl₄ groups"}, {"frequency_cm-1": 156, "symmetry": "B3g", "relative_intensity": null, "raman_active": true, "kinetic_energy": "Cl 91%"}, {"frequency_cm-1": 156, "symmetry": "B3u (∥ a)", "relative_intensity": 19, "raman_active": false, "kinetic_energy": "Cl 91%"}, {"frequency_cm-1": 164, "symmetry": "B1g", "relative_intensity": null, "raman_active": true, "kinetic_energy": "Cl 86%"}, {"frequency_cm-1": 165, "symmetry": "B1u (∥ c)", "relative_intensity": 51, "raman_active": false, "kinetic_energy": "Cl 87%"}, {"frequency_cm-1": 166, "symmetry": "B1g", "relative_intensity": null, "raman_active": true, "kinetic_energy": "Cl 89%"}, {"frequency_cm-1": 167, "symmetry": "B3g", "relative_intensity": null, "raman_active": true, "kinetic_energy": "Cl 92%"}, {"frequency_cm-1": 172, "symmetry": "Au", "relative_intensity": null, "raman_active": false, "kinetic_energy": "Cl 94%", "motion": "bends ZnCl₄ groups"}, {"frequency_cm-1": 177, "symmetry": "B2u (∥ b)", "relative_intensity": 100, "raman_active": false, "kinetic_energy": "Cl 80%", "motion": "bends ZnCl₄ groups"}, {"frequency_cm-1": 178, "symmetry": "Ag", "relative_intensity": null, "raman_active": true, "kinetic_energy": "Cl 91%", "motion": "bends ZnCl₄ groups"}, {"frequency_cm-1": 190, "symmetry": "B2u (∥ b)", "relative_intensity": 15, "raman_active": false, "kinetic_energy": "Cl 96%", "motion": "bends ZnCl₄ groups"}, {"frequency_cm-1": 197, "symmetry": "Au", "relative_intensity": null, "raman_active": false, "kinetic_energy": "Cl 87%", "motion": "bends ZnCl₄ groups"}, {"frequency_cm-1": 213, "symmetry": "B2g", "relative_intensity": null, "raman_active": true, "kinetic_energy": "Cl 82%", "motion": "bends ZnCl₄ groups"}, {"frequency_cm-1": 269, "symmetry": "B1g", "relative_intensity": null, "raman_active": true, "kinetic_energy": "Cl 70%, Zn 30%", "motion": "stretches Zn–Cl antisymmetrically"}, {"frequency_cm-1": 269, "symmetry": "B1u (∥ c)", "relative_intensity": 52, "raman_active": false, "kinetic_energy": "Cl 69%, Zn 31%", "motion": "stretches Zn–Cl antisymmetrically"}, {"frequency_cm-1": 269, "symmetry": "B3u (∥ a)", "relative_intensity": 45, "raman_active": false, "kinetic_energy": "Cl 68%, Zn 32%", "motion": "stretches Zn–Cl antisymmetrically"}, {"frequency_cm-1": 270, "symmetry": "B3g", "relative_intensity": null, "raman_active": true, "kinetic_energy": "Cl 68%, Zn 31%", "motion": "stretches Zn–Cl antisymmetrically"}, {"frequency_cm-1": 273, "symmetry": "B2u (∥ b)", "relative_intensity": 51, "raman_active": false, "kinetic_energy": "Cl 75%, Zn 24%", "motion": "stretches Zn–Cl antisymmetrically"}, {"frequency_cm-1": 280, "symmetry": "Au", "relative_intensity": null, "raman_active": false, "kinetic_energy": "Cl 91%", "motion": "stretches Zn–Cl"}, {"frequency_cm-1": 281, "symmetry": "Ag", "relative_intensity": null, "raman_active": true, "kinetic_energy": "Cl 74%, Zn 26%", "motion": "stretches Zn–Cl"}, {"frequency_cm-1": 286, "symmetry": "B2u (∥ b)", "relative_intensity": 0, "raman_active": false, "kinetic_energy": "Cl 99%", "motion": "stretches Zn–Cl symmetrically"}, {"frequency_cm-1": 287, "symmetry": "B2g", "relative_intensity": null, "raman_active": true, "kinetic_energy": "Cl 67%, Zn 32%", "motion": "stretches Zn–Cl antisymmetrically"}, {"frequency_cm-1": 287, "symmetry": "Ag", "relative_intensity": null, "raman_active": true, "kinetic_energy": "Cl 92%", "motion": "stretches Zn–Cl"}, {"frequency_cm-1": 290, "symmetry": "B2g", "relative_intensity": null, "raman_active": true, "kinetic_energy": "Cl 100%", "motion": "stretches Zn–Cl symmetrically"}, {"frequency_cm-1": 292, "symmetry": "Au", "relative_intensity": null, "raman_active": false, "kinetic_energy": "Cl 74%, Zn 24%", "motion": "stretches Zn–Cl antisymmetrically"}, {"frequency_cm-1": 292, "symmetry": "B3u (∥ a)", "relative_intensity": 73, "raman_active": false, "kinetic_energy": "Cl 63%, Zn 37%", "motion": "stretches Zn–Cl antisymmetrically"}, {"frequency_cm-1": 292, "symmetry": "B1u (∥ c)", "relative_intensity": 39, "raman_active": false, "kinetic_energy": "Cl 63%, Zn 37%", "motion": "stretches Zn–Cl antisymmetrically"}, {"frequency_cm-1": 304, "symmetry": "B1g", "relative_intensity": null, "raman_active": true, "kinetic_energy": "Cl 68%, Zn 32%", "motion": "stretches Zn–Cl antisymmetrically"}, {"frequency_cm-1": 304, "symmetry": "B3g", "relative_intensity": null, "raman_active": true, "kinetic_energy": "Cl 68%, Zn 32%", "motion": "stretches Zn–Cl antisymmetrically"}]}, "ground_state": {"method": "r²SCAN+rVV10", "program": "dft", "energy_above_hull_meV_per_atom": 0, "magnetic_order": "none"}, "notes_on_the_results": {"notes": ["The Born charges, as means over directions and each element's atoms, are 2.68 for Ba, 2.00 for Zn and −1.17 for Cl. A line's dipole needn't follow from the mean Born charges, since their principal values run from −1.67 to −0.64 for Cl."]}, "run_times": {"this_property": ["r²SCAN+rVV10 finite-difference Γ-point phonons with their ground state (24 atoms, 18 k-points): 91 s on 16 vCPUs (AMD EPYC).", "r²SCAN DFPT permittivity and Born charges with their ground state (24 atoms, 18 k-points, further k-points of its own for the field's response): 21 s on 16 vCPUs (AMD EPYC).", "Together these used 30 vCPU-minutes."]}}